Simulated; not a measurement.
{"property": "local vibrational modes of a defect", "host": "bulk 2H-MoS₂", "formula": "MoS2", "defect": "an interstitial H", "symbol": "H_i", "charge": "-1", "space_group_of_the_host": "P6_3/mmc", "series": ["Local modes of an interstitial atom in bulk 2H-MoS₂", "Local modes of H_i in bulk 2H-MoS₂, by charge", "Local modes of H_i(-1) across hosts"], "method": "Every value is calculated by DFT, and not measured, in the plane-wave PAW program VASP 6.6.1, and is in the meta-GGA r²SCAN unless it's under another method's name. The cell has 72 sites, on the measured lattice (Physical Review B 65, 0921051, 2002), with one mean-value k-point, a cutoff of 500 eV and the PAW files H_GW, Mo_sv_GW and S_GW. Its charge has a uniform background, and its forces no correction for that. Each run began with a rough one in PBEsol, from neutral atoms, whose mismatch in charge can set off a BRMIX warning there. The form and spin that it starts from were the lowest at this charge in HSE06, in a search of many sites, shapes and spins in our DFT code, on an earlier build, in which this charge is stable for some Fermi levels. That leaves out states whose carrier spreads into the host's bands. Such a search misses a lower form in about 4% of cases. r²SCAN relaxed that start, and moved the light atom (H#1) by ±0.02 Å along three axes. The other force constants began as the perfect supercell's in r²SCAN, with guessed springs for new bonds. Those that a local mode needs were then calculated, by further moves along it, until at least 95% of it lay along calculated moves. That analysis is by our own code. To compare methods, the screened hybrid HSE06 and the GGAs PBEsol and RPBE were each set to relax the defect in that cell, and to move it there along the highest of those modes, up to three (only the highest of a degenerate set), allowing for a small change in their shape. All keep that one lattice. Each method's own would change its values. A stretch's anharmonic levels solve Schrödinger's equation on r²SCAN's curve along that mode alone. That leaves out its coupling to bends, rotation and the neighbours' own motion, which matters most for H between two atoms or in a strong hydrogen bond. There is no dispersion term, spin–orbit coupling, temperature or zero-point expansion of the lattice.", "lab_check": "For modes of H, r²SCAN passed a check against 43 measured lines, mostly stretches, in Si, Ge, III–V and II–VI compounds and oxides. Taking the anharmonic fundamental where one is given, it was 3.3% off on average and 12% at worst, and its changes between defects in one host were 15% off, with the right sign in all 61 that were over 3%. Ten of those stretches have only a harmonic value, which was 5% too high on average. With the same anharmonic shifts, HSE06 was about 4% off (mostly too high), PBEsol 6% (mostly too low) and RPBE 3%. Over both H and heavier atoms, 45 isotope shifts were 4.6% off. Most of the measured lines were read in abstracts, reviews and tables, and no mode in a gap of the host's bands was among them.", "known_error": "In 95 defects in oxides, nitrides and other crystals with wide gaps, a cell of about twice this size changed local modes by 0.5% on average and 2.6% at most, but for one that relaxed otherwise. A 2×2×2 k-mesh changed those of about 120 defects by 0.2% on average and 3% at most. Harder PAW files at 950 eV changed 115 defects' modes by 0.5% on average and 7% at most. Moving every atom changed three defects' by at most 0.2%. A mode near a band's edge can count as local in one cell and not in another, and one can be missed if it's weakly localised, above all in a gap, or if it lies mostly on a displaced neighbour. Under 1,000 cm⁻¹ HSE06's values, which come from its forces, are now and then rough. ", "definitions": "A local mode here lies outside the perfect crystal's phonon bands (over 1% above their top, or in a gap and 2.5% clear of them), and has at least 30% of its kinetic energy on the light atoms and their neighbours. The defect's other atoms may have modes of their own, which are given apart, and only where they were calculated and lie over 2% above the bands. The point group is that of the atoms within about 3 Å of the defect, to 0.05 Å. Modes that it makes degenerate are given as one, at their mean, since the cell's shape and its k-points can split them, and can lower the point group too. Wavenumbers are harmonic unless they're called anharmonic, and are for each element's commonest isotope. Whether a mode shows in infrared absorption or Raman scattering isn't calculated. A light atom's force constants and own wavenumbers are with every other atom held, along its three principal axes, and aren't lines of a spectrum. Its quartiles are those of the wavenumbers among which its kinetic energy along that axis is shared once all atoms move. Inside the host's bands these are rough, since they rest mostly on the perfect crystal's force constants, and are no sharp lines. A small v is a vacancy.", "structure_in_r²SCAN": {"shape": "One H lies between the sites, with 1 S at 1.43 Å.", "point_group": "Cs", "atoms_Å": {"H#1": "0.000 0.000 0.000", "S#2": "-0.982 -0.545 0.892"}, "largest_force_left_eV/Å": 0.004}, "electrons_in_r²SCAN": {"net_spin_μB": 0, "least_gap_within_one_spin_at_the_k_point_eV": 0.57, "energies_of_other_net_spins_above_it_unrelaxed_eV": {"2 μB": 0.5}}, "top_of_the_host's_phonon_bands_in_r²SCAN": "476 cm⁻¹, from the force constants of a perfect cell of 120 sites. Those lack the long-range field of the longest longitudinal optical waves, which may lie higher, or in a gap. Without that field a gap among the optical bands can also close, and a mode in it then isn't listed.", "local_modes": [{"r²SCAN_wavenumber_cm⁻¹": 1809, "degeneracy": 1, "lies": "280% above the host's phonon bands", "motion": "It mainly stretches S#2–H#1.", "shares_of_its_kinetic_energy": {"H#1": 0.98, "S#2": 0.02}, "moves_for_a_longest_of_1": {"H#1": "0.68 0.38 -0.63"}, "changes_of_bonds_with_those_moves": {"H#1–S#2": 1.03}, "direction_of_H#1's_move": "51° from the c axis", "isotopes_in_r²SCAN": [{"change": "D in place of H at H#1", "wavenumber_cm⁻¹": 1294, "shift_cm⁻¹": -514.8, "ratio_of_H's_to_D's": 1.398}, {"change": "³⁴S in place of ³²S at S#2", "wavenumber_cm⁻¹": 1808, "shift_cm⁻¹": -1.2}], "anharmonic_in_r²SCAN": {"fundamental_cm⁻¹": "not given, as the stretch pulls on the neighbours too hard for one coordinate to describe it, which makes its harmonic value rough too", "change_in_S#2–H#1_in_Å_and_energy_in_eV": ["-0.351 1.751", "-0.176 0.283", "0.000 0.000", "0.176 0.117", "0.351 0.309", "0.527 0.472", "0.703 0.588", "0.878 0.662"]}, "by_method_cm⁻¹": {"r²SCAN": 1809, "HSE06": 1987, "PBEsol": 1468, "RPBE": 1645}, "methods'_range_as_%_of_their_mean": 30.1}, {"r²SCAN_wavenumber_cm⁻¹": 774, "degeneracy": 1, "lies": "63% above the host's phonon bands", "motion": "H#1 moves across its bond to S#2: a bend, or wag.", "shares_of_its_kinetic_energy": {"H#1": 0.97, "S#2": 0.02}, "moves_for_a_longest_of_1": {"H#1": "0.50 0.35 0.79"}, "direction_of_H#1's_move": "38° from the c axis", "isotopes_in_r²SCAN": [{"change": "D in place of H at H#1", "wavenumber_cm⁻¹": 555, "shift_cm⁻¹": -218.7, "ratio_of_H's_to_D's": 1.394}, {"change": "³⁴S in place of ³²S at S#2", "wavenumber_cm⁻¹": 773, "shift_cm⁻¹": -0.5}], "by_method_cm⁻¹": {"r²SCAN": 774, "HSE06": 826, "PBEsol": 698, "RPBE": 725}, "methods'_range_as_%_of_their_mean": 17.0}, {"r²SCAN_wavenumber_cm⁻¹": 655, "degeneracy": 1, "lies": "38% above the host's phonon bands", "motion": "H#1 moves across its bond to S#2: a bend, or wag.", "shares_of_its_kinetic_energy": {"H#1": 0.97, "S#2": 0.02}, "moves_for_a_longest_of_1": {"H#1": "0.52 -0.85 0.05"}, "direction_of_H#1's_move": "87° from the c axis", "isotopes_in_r²SCAN": [{"change": "D in place of H at H#1", "no_value": "It then mixes with other modes, or no longer counts as local."}, {"change": "³⁴S in place of ³²S at S#2", "wavenumber_cm⁻¹": 655, "shift_cm⁻¹": -0.4}], "by_method_cm⁻¹": {"r²SCAN": 655, "HSE06": 708, "PBEsol": 604, "RPBE": 622}, "methods'_range_as_%_of_their_mean": 16.0}], "light_atoms_in_r²SCAN": [{"atom": "H#1", "neighbours_Å": {"S#2": 1.434}, "principal_axes": [{"axis": "-0.68 -0.38 0.63", "force_constant_eV/Å²": 11.9, "own_wavenumber_cm⁻¹": 1789, "quartiles_cm⁻¹": [1810, 1810, 1810]}, {"axis": "0.51 0.36 0.78", "force_constant_eV/Å²": 2.17, "own_wavenumber_cm⁻¹": 765, "quartiles_cm⁻¹": [770, 770, 770]}, {"axis": "-0.53 0.85 -0.05", "force_constant_eV/Å²": 1.55, "own_wavenumber_cm⁻¹": 647, "quartiles_cm⁻¹": [660, 660, 660]}], "harmonic_zero_point_energy_saved_by_D_meV": 58}], "bonds_by_method_Å": {"H#1–S#2": {"r²SCAN": 1.434, "HSE06": 1.414, "PBEsol": 1.494, "RPBE": 1.459}}, "host_crystal": {"primitive_cell_Å": ["3.1690 0.0000 0.0000", "-1.5845 2.7444 0.0000", "0.0000 0.0000 12.3240"], "supercell_matrices": {"72 sites": [[2, 4, 0], [2, -2, 0], [-1, 0, -1]]}}, "run_times": ["r²SCAN relaxation, force constants and local modes, in VASP, in the small cell (73 atoms): 3,008 s on 16 vCPUs (AMD EPYC).", "HSE06 relaxation and displacements, in VASP, in the small cell (73 atoms): 7,265 s on 32 vCPUs (AMD EPYC).", "PBEsol relaxation and displacements, in VASP, in the small cell (73 atoms): 749 s on 16 vCPUs (AMD EPYC).", "RPBE relaxation and displacements, in VASP, in the small cell (73 atoms): 634 s on 16 vCPUs (AMD EPYC).", "r²SCAN single point at another spin, in VASP, in the small cell (73 atoms): 264 s on 16 vCPUs (Intel Xeon)."]}